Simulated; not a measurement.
{"formula": "Pb3Se2S", "space_group": "Immm", "property": "spin–orbit splittings at the band edges", "method": {"name": "r²SCAN with spin–orbit coupling", "program": "dft", "known_error": "In our tests on 11 semiconductors with no atom heavier than tellurium, r²SCAN's split-off energies were typically 5% under the measured ones (in Carrier and Wei, arXiv:cond-mat/0403409), while its gaps are usually too narrow, and its spin splittings have had only one test against measurement (Sakano et al., arXiv:1205.3005)."}, "notes": ["The bands, and so the gap, were made self-consistent with spin–orbit coupling, with no atom moved.", "The crystal has an inversion, which with time reversal keeps every level twofold, so no band's spins are split.", "The ground state's gap with the coupling is from another run, whose band edges were sought in another way.", "Coordinates of k are in the reciprocal axes of the conventional cell.", "The remaining notes are on the crystal's structure and ground state.", "Without spin–orbit coupling, the gap in r²SCAN+rVV10 of a compound of Pb, Bi or Po can be far wider than the real one, as it is in PbTe and Bi₂Te₃.", "With spin–orbit coupling a gap in r²SCAN+rVV10 is usually too narrow, so it needn't be nearer the real one than the gap without."], "caution": "Some of these results are doubtful; see the notes after them.", "structure": {"cell": {"a": 4.293, "b": 6.08, "c": 12.887}, "sites": [["Pb", "2a", 0, 0, 0], ["Pb", "4i", 0, 0, 0.3395], ["Se", "4j", 0.5, 0, 0.1686], ["S", "2d", 0.5, 0, 0.5]], "relaxed_in": "r²SCAN+rVV10", "starting_structure": "a calculated one from the Alexandria database"}, "values": {"r²SCAN_gap_without_the_coupling_eV": 0.6, "r²SCAN_gap_with_the_coupling_eV": 0.07, "valence_top_at": "zone-boundary point k = (0.5, 0.5, 0)", "conduction_bottom_at": "zone-boundary point k = (0, 0.5, 0.5)", "valence_spin_splitting_meV": 0, "valence_spin_splitting_coefficient_α_eV_Å": 0, "conduction_spin_splitting_meV": 0, "conduction_spin_splitting_coefficient_α_eV_Å": 0}, "ground_state": {"method": "r²SCAN+rVV10", "program": "dft", "energy_above_hull_meV_per_atom": 6, "magnetic_order": "none"}, "notes_on_the_results": {"notes": ["In so narrow a gap the coupling may have inverted the bands, which this calculation doesn't check.", "Without the coupling, neither edge is a threefold level that lies clear of the other bands, so no split-off energy is given."]}, "run_times": {"this_property": ["r²SCAN single point, 2 runs (6 atoms): 8 s (72 k-points) and 13 s (240 k-points) on 4 vCPUs (Intel Xeon).", "r²SCAN single point with band energies, 2 runs (6 atoms, 135 k-points): 13 s (bands at 31 k-points) and 29 s (bands at 137 k-points) on 4 vCPUs (Intel Xeon).", "r²SCAN+SOC single point with band energies (6 atoms, 120 k-points, with a search for the band edges over many further k-points): 14 s on 16 vCPUs (Intel Xeon).", "Together these used 7.9 vCPU-minutes."]}}